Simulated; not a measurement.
{"formula": "Na4SnSi2Se6", "space_group": "C2", "property": "electric field gradients and quadrupole couplings", "method": {"name": "r²SCAN", "program": "dft", "known_error": "In our tests on 74 crystals, 83 quadrupole couplings of various elements lay typically 10% from the measured ones, and within 25% four times in five, though small ones can be far off."}, "notes": ["The gradients are for atoms at rest. Vzz is the tensor's principal value of largest size. A coupling is the size of eQVzz/h, for the isotope's tabulated quadrupole moment Q (Stone, IAEA, INDC(NDS)-0833, 2021). A site's number counts its element's sites in the structure's order.", "Spin–orbit coupling is left out, which can move the gradients at and beside Sn. In our tests it moved some heavy elements' by next to nothing, and Bi's in Bi₂Se₃ by over half.", "The remaining notes are on the crystal's structure and ground state.", "The gap in r²SCAN is typically 20 to 30% too narrow, by our tests.", "With spin–orbit coupling a gap in r²SCAN is usually too narrow, so it needn't be nearer the real one than the gap without."], "structure": {"cell": {"a": 7.045, "b": 12.192, "c": 7.917, "beta": 107.39}, "sites": [["Na", "2a", 0, 0, 0], ["Na", "2a", 0, 0.3246, 0], ["Na", "2a", 0, 0.6518, 0], ["Na", "2b", 0, 0.4917, 0.5], ["Sn", "2b", 0, 0.1609, 0.5], ["Si", "4c", 0.0502, 0.8256, 0.6541], ["Se", "4c", 0.228, 0.8243, 0.255], ["Se", "4c", 0.237, 0.671, 0.7446], ["Se", "4c", 0.2351, 0.9803, 0.7472]], "relaxed_in": "r²SCAN", "starting_structure": "a guess, made by putting other elements into another crystal's structure, and relaxing or resizing it with learned potentials"}, "values": {"sites": {"Na1": {"Vzz_1e21_V_per_m2": -0.7, "asymmetry": 0.02, "Vzz_axis": "towards a neighbouring Se", "isotope": "23Na", "quadrupole_coupling_size_MHz": 1.77, "highest_NQR_line_MHz": 0.886}, "Na2": {"Vzz_1e21_V_per_m2": 0.95, "asymmetry": 0.38, "Vzz_axis": "towards a neighbouring Se", "isotope": "23Na", "quadrupole_coupling_size_MHz": 2.39, "highest_NQR_line_MHz": 1.22}, "Na3": {"Vzz_1e21_V_per_m2": -0.39, "asymmetry": 0.17, "Vzz_axis": "towards a neighbouring Se", "isotope": "23Na", "quadrupole_coupling_size_MHz": 0.97, "highest_NQR_line_MHz": 0.488}, "Na4": {"Vzz_1e21_V_per_m2": -0.12, "asymmetry": 0.64, "Vzz_axis": "at 47° to its shortest bond (to Se)", "isotope": "23Na", "quadrupole_coupling_size_MHz": 0.303, "highest_NQR_line_MHz": 0.161}, "Sn": {"Vzz_1e21_V_per_m2": -0.55, "asymmetry": 0.53}, "Si": {"Vzz_1e21_V_per_m2": -3.23, "asymmetry": 0.07}, "Se1": {"Vzz_1e21_V_per_m2": 24.0, "asymmetry": 0.54}, "Se2": {"Vzz_1e21_V_per_m2": 23.8, "asymmetry": 0.53}, "Se3": {"Vzz_1e21_V_per_m2": 24.2, "asymmetry": 0.48}}}, "ground_state": {"method": "r²SCAN", "program": "dft", "energy_above_hull_meV_per_atom": 0, "magnetic_order": "none"}, "run_times": {"this_property": ["r²SCAN single point with electric field gradients (13 atoms, 135 k-points): 32 s on 4 vCPUs (AMD EPYC)."]}}